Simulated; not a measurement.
{"material": "amorphous As₃₈Se₃₇Te₂₅", "nominal_atomic_percent": {"As": 38.0, "Se": 37.0, "Te": 25.0}, "how_its_cells_were_made": "A learned potential (a NEP) cooled 6 melts of about 100 atoms (starting temperature 1200 K) at 0.7 K/ps, under 0.3 GPa, and another, PET-MAD, annealed them. VASP, in r²SCAN+rVV10 without spin, then relaxed each glass's atoms and volume at 0 K. The melts were cooled under a load, which was chosen to bring six trial glasses near their measured densities. So fast a quench leaves more disorder than a real glass has, and the composition may really crystallise or unmix.", "cell": "Number 3 of 6. One cell's values scatter about the glass's.", "atoms_in_the_cell": {"As": 38, "Se": 37, "Te": 25}, "structure": {"method": "A learned potential's quench, last relaxed in r²SCAN+rVV10 by our DFT code.", "cubic_cell_side_angstrom": 14.521, "positions_angstrom": {"As": [[1.34, 6.23, 12.82], [3.65, 7.38, 7.54], [9.48, 12.43, 1.96], [0.33, 9.93, 10.43], [12.26, 11.64, 4.52], [0.0, 4.61, 4.44], [7.53, 3.69, 7.62], [12.58, 6.63, 12.76], [5.36, 1.73, 14.42], [11.55, 13.23, 10.85], [11.69, 6.9, 5.53], [8.69, 5.59, 1.57], [4.71, 7.27, 12.94], [4.86, 11.44, 3.47], [13.13, 14.0, 7.78], [7.72, 13.64, 4.68], [5.75, 12.63, 13.98], [8.05, 14.41, 7.08], [4.55, 4.15, 9.27], [11.64, 2.38, 0.21], [5.59, 9.6, 1.15], [12.69, 7.19, 10.31], [1.3, 10.83, 3.35], [10.98, 5.63, 9.56], [6.4, 10.08, 4.9], [2.96, 4.99, 7.56], [13.7, 8.5, 1.2], [8.36, 3.53, 13.16], [7.55, 4.83, 11.22], [13.42, 1.75, 13.02], [0.12, 3.94, 1.37], [6.85, 7.19, 8.6], [3.04, 12.26, 10.94], [3.35, 2.73, 4.61], [11.49, 2.08, 9.44], [9.26, 6.67, 11.04], [8.84, 7.92, 4.31], [13.71, 13.75, 4.52]], "Se": [[1.0, 13.53, 11.08], [12.16, 0.59, 5.84], [13.16, 10.63, 8.85], [10.21, 6.45, 13.22], [8.43, 11.34, 4.92], [5.76, 6.71, 6.48], [5.44, 2.49, 7.73], [10.6, 0.83, 11.38], [12.94, 1.26, 1.95], [13.78, 1.38, 9.17], [7.16, 6.69, 3.08], [6.82, 1.76, 12.48], [0.89, 10.17, 1.05], [4.6, 7.44, 0.82], [2.55, 8.26, 12.39], [10.17, 13.38, 7.56], [12.33, 4.57, 0.88], [2.16, 10.8, 9.18], [3.29, 9.61, 3.93], [10.88, 7.24, 3.2], [4.23, 10.77, 14.07], [8.88, 2.06, 6.47], [0.18, 11.63, 12.22], [4.1, 14.34, 13.59], [9.7, 12.28, 9.62], [2.58, 0.85, 8.6], [6.89, 4.79, 0.12], [0.73, 3.18, 13.65], [9.41, 6.59, 6.31], [1.03, 5.3, 9.0], [8.5, 3.16, 9.76], [12.09, 3.95, 10.86], [13.07, 8.9, 13.41], [0.58, 13.39, 6.48], [4.78, 7.65, 9.71], [9.8, 14.21, 3.58], [6.71, 0.59, 1.56]], "Te": [[7.96, 9.55, 14.47], [2.87, 1.95, 2.17], [13.94, 9.62, 4.72], [0.06, 7.38, 7.74], [1.08, 6.51, 1.04], [5.45, 10.82, 7.23], [7.69, 9.72, 8.34], [2.3, 13.79, 2.76], [11.23, 9.36, 10.01], [6.73, 12.45, 11.51], [9.27, 3.4, 2.96], [4.5, 13.82, 9.42], [6.75, 2.44, 3.3], [10.75, 11.87, 12.97], [3.57, 4.87, 13.05], [1.39, 6.75, 5.28], [13.8, 14.2, 0.1], [12.31, 4.38, 5.79], [3.45, 5.08, 3.49], [12.02, 11.57, 1.9], [7.39, 9.74, 11.77], [2.78, 2.6, 10.46], [9.38, 13.89, 14.28], [3.91, 13.39, 4.99], [0.93, 2.51, 5.64]]}}, "density": {"method": "The volume that VASP's r²SCAN+rVV10 gave after the learned potential's quench.", "known_error": "It was about 4% under the measured density in 32 chalcogenide glasses and films.", "g_per_cm3": 4.86}, "thermal_conductivity": {"method": "Calculated by the harmonic theory of Allen and Feldman, in r²SCAN+rVV10 without spin, by our plane-wave PAW DFT code. That relaxed the cell's atoms again at its volume, to 0.003 eV/Å, and found its force constants by perturbation theory, at 300 eV and Γ. They were interpolated to 4×4×4 wavevectors, with the long-ranged forces of the Born charges. A mode's diffusivity sums its couplings to the others by the heat flux, and we gave that sum's delta function a Gaussian's standard deviation of 0.34 meV, which is four spacings of the lower half of the modes. The modes have Bose–Einstein statistics, and the structure is frozen at every temperature. Anharmonicity, the long free paths of sound waves, any electrons' heat and a film's interfaces are left out.", "known_error": "It usually reads low, and it failed its check on changes. For about 35 chalcogenide glasses and films at room temperature, it gave a median of about 0.75 of the measured value, and 0.6 to 1.15 for eight in ten. Most bulk selenides read about 0.7, as did Ge₂Sb₂Te₅, the best-measured film, while one laboratory's films and two Te-rich glasses mostly read high. It followed the changes among bulk Ge–Ga–Se glasses, but among like tellurides it did worse than assuming none. Other temperatures are unchecked, and many such glasses soften or crystallise below 600 K.", "at_300_k_w_per_m_k": 0.136, "along_x_y_and_z_at_300_k_w_per_m_k": [0.133, 0.151, 0.122], "by_temperature_w_per_m_k": {"100 K": 0.125, "150 K": 0.131, "200 K": 0.134, "250 K": 0.135, "300 K": 0.136, "400 K": 0.136, "500 K": 0.137, "600 K": 0.137}}, "dielectric_response": {"method": "Perturbation theory in r²SCAN+rVV10 by our DFT code, on one shifted k-point, with the ions' part from the harmonic modes at Γ. One soft mode can dominate that part in a cell.", "known_error": "These weren't checked against measurements, and defect levels in a quenched cell's gap can inflate them. In 99 chalcogenide cells the electronic constant was a median 6% above that of a method in VASP, and the static one 9%. In this cell, the program warned that the k-points may be too few for this response.", "electronic_dielectric_constant": 10.9, "static_dielectric_constant": 15.2, "mean_born_charges_e": {"As": 1.38, "Se": -1.21, "Te": -0.31}}, "run_times": ["r²SCAN+rVV10 relaxation, perturbation theory with a field and Allen–Feldman sums in our DFT code (100 atoms): 1,274 s on 16 vCPUs (AMD EPYC)."]}